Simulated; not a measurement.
{"formula": "Mo3Cr", "space_group": "Fm-3m", "property": "Bader charges", "method": {"name": "r²SCAN, with Bader's analysis of the density", "program": "our DFT code", "known_error": "In our tests on over 100 crystals, our DFT code's and VASP's mean charges of an element differed by 0.01 e in the median, and by about 0.3 e at most, in perchlorates, where our DFT code's match a calculation with all the electrons."}, "notes": ["A Bader charge is not an oxidation state: in a salt it's usually smaller, and in an alloy it also counts how the atoms share the space.", "Our own script averages the atoms' charges, and gives any maximum of the density on a bond between two like atoms of a non-metal or metalloid to those atoms.", "Electrons between the atoms, as in an electride, count as an atom's unless the density has a maximum there.", "The remaining notes are on the crystal's structure and ground state.", "r²SCAN puts the magnetic metals Cr, Fe and Co too low in energy beside many of their compounds, so one that has been made can seem unstable, most of all where that element is among its competing phases.", "r²SCAN can give a metal moments that are too large, or that the real one lacks, and can choose the wrong order."], "structure": {"cell": {"a": 6.181}, "sites": [["Mo", "4a", 0, 0, 0], ["Mo", "8c", 0.25, 0.25, 0.25], ["Cr", "4b", 0.5, 0.5, 0.5]], "relaxed_in": "r²SCAN", "starting_structure": "a calculated one from the Alexandria database"}, "values": {"mean_charges_e": {"Mo": -0.09, "Cr": 0.28}, "mean_basin_volumes_Å3": {"Mo": 15.8, "Cr": 11.6}}, "ground_state": {"method": "r²SCAN", "program": "our DFT code", "energy_above_hull_meV_per_atom": 116, "magnetic_order": "ferrimagnetic"}, "run_times": {"this_property": ["Our DFT code, r²SCAN single point with Bader charges (4 atoms, 15×15×15 k-mesh, spin-polarised): 33 s on 4 vCPUs (AMD EPYC)."]}}